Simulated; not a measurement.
{"formula": "Tl2CdGeSe4", "space_group": "I-42m", "property": "relaxed structure and formation energy", "method": {"name": "r²SCAN+rVV10", "program": "our DFT code"}, "notes": ["A learned potential took the relaxation's first steps, and DFT finished it. No distortion of lower symmetry was looked for, except any that an order of spins or orbitals brings, so the crystal may be unstable against one.", "The values with spin–orbit coupling rest on a further run, with no atom moved. All the others leave it out. In our tests on six compounds, our DFT code and VASP differed by 0.01 eV per atom on average in the coupling's effect on the formation energy.", "The hull is built from a list of measured and predicted phases of these elements, in the same method. Most of those were relaxed by a learned potential and then loosely by DFT, which in a few left the potential's cell as it was.", "Without spin–orbit coupling, which lowers free atoms of Tl, Pb, Bi and Po, the cohesive energy is too high.", "Our list of phases has no other structure of this formula, so none was compared.", "Without spin–orbit coupling, a narrow gap in r²SCAN+rVV10 of a compound of Sb, Te, Hg or Tl can be too wide as well as too narrow.", "With spin–orbit coupling a gap in r²SCAN+rVV10 is usually too narrow, so it needn't be nearer the real one than the gap without."], "values": {"formation_energy_eV_per_atom": -0.526, "energy_above_hull_meV_per_atom": 0, "cohesive_energy_eV_per_atom": 3.14, "band_gap_eV": 0.92, "gap_is_direct": true, "least_direct_gap_eV": 0.92, "density_g_per_cm3": 7.01, "volume_Å3_per_atom": 26.93, "magnetic_order": "none", "formation_energy_with_spin_orbit_eV_per_atom": -0.488, "band_gap_with_spin_orbit_eV": 0.69, "least_direct_gap_with_spin_orbit_eV": 0.69, "dimensions_of_bonding": 3, "is_polar": false, "nearest_neighbours_Å": {"Ge–Se": 2.38, "Cd–Se": 2.68, "Tl–Se": 3.32}, "neighbours": {"Tl": "8 Se (4 at 3.32 and 4 at 3.54 Å) and 2 Tl at 3.37 Å", "Cd": "4 Se at 2.68 Å [CdSe₄, with angles of 89 and 120°]", "Ge": "4 Se at 2.38 Å [GeSe₄ tetrahedron, angles 104 to 112°]", "Se": "1 Ge at 2.38 Å, 1 Cd at 2.68 Å (Ge–Se–Cd 83°) and 4 Tl (2 at 3.32 and 2 at 3.54 Å)"}, "shortest_distances_of_other_pairs_Å": {"Cd–Ge": 3.37, "Tl–Cd": 4.0, "Tl–Ge": 4.0}, "lowest_mixture_of_other_formulas": [{"formula": "Tl2GeSe3", "space_group": "P-1", "share_of_atoms": 0.75, "formation_energy_eV_per_atom": -0.432, "structure_is_from": "the Materials Project"}, {"formula": "CdSe", "space_group": "P6_3mc", "share_of_atoms": 0.25, "formation_energy_eV_per_atom": -0.726, "structure_is_from": "the Materials Project"}], "energy_above_that_mixture_meV_per_atom": -21}, "measured": ["Measured: band gap 1.71 eV (tetragonal).", "Measured: density 6.995 g/cm³ (tetragonal, calculated from X-ray cell).", "Measured: density 6.995 g/cm³ (tetragonal, calculated from X-ray lattice parameters)."], "structure": {"cell": {"a": 7.993, "c": 6.744}, "sites": [["Tl", "4c", 0, 0.5, 0], ["Cd", "2a", 0, 0, 0], ["Ge", "2b", 0, 0, 0.5], ["Se", "8i", 0.1664, 0.1664, 0.283]], "relaxed_in": "r²SCAN+rVV10", "before_relaxation": {"source": "a calculated one, made by putting other elements into a structure from the Materials Project or the Crystallography Open Database and relaxing it with the learned potential PET-OMat", "space_group": "I-42m", "cell": {"a": 8.213, "c": 6.872}, "sites": [["Tl", "4c", 0, 0.5, 0], ["Cd", "2a", 0, 0, 0], ["Ge", "2b", 0, 0, 0.5], ["Se", "8i", 0.1633, 0.1633, 0.2832]]}}, "notes_on_the_results": {"notes": ["Through its 8 Se, Tl shares faces with 2 Tl, edges with 4 Tl, 2 Cd and 2 Ge, and corners with 8 Tl, 4 Cd and 4 Ge. Through its 4 Se, Cd shares edges with 4 Tl and 2 Ge, and corners with 8 Tl. Through its 4 Se, Ge shares edges with 4 Tl and 2 Cd, and corners with 8 Tl.", "The formation energy is relative to hcp Tl, hcp Cd, diamond Ge and trigonal Se.", "The relaxed crystal is itself among the listed phases, one from our own calculations.", "No moments survive from a start with parallel spins.", "The band gap is direct, at the zone-boundary point k = (1, 0, 0). Here k is in the reciprocal axes of the conventional cell."], "on_the_method": {"known_error": "On compounds with a large volume per atom in our tests, it missed measured formation enthalpies by 0.06 eV per atom and volumes by 1.7% on average. Its competing phases and elements may have used any of our builds. Put on one zero, their energies agreed within 0.13 meV per atom in nine of ten, but about one magnetic run in fifty ended in another state."}}, "run_times": {"relaxation_and_ground_state": ["Our DFT code, r²SCAN+rVV10 single point, 2 runs (8 atoms): 9 s (4×4×4 k-mesh) and 19 s (45 k-points, spin-polarised) on 4 vCPUs (Intel Xeon).", "Our DFT code, r²SCAN+rVV10 relaxation (8 atoms, 45 k-points, 7 steps): 27 s on 4 vCPUs (Intel Xeon).", "Our DFT code, r²SCAN+rVV10 relaxation (8 atoms, 192 k-points, 4 steps): 9 s on 16 vCPUs (Intel Xeon).", "Our DFT code, r²SCAN+rVV10 single point with band energies, 2 runs (8 atoms, 5×5×5 k-mesh): 10 s (bands at 3 k-points) and 23 s (bands at 59 k-points) on 4 vCPUs (Intel Xeon).", "Our DFT code, r²SCAN+rVV10+SOC single point with band energies, 2 runs (8 atoms, 4×4×4 k-mesh): 11 s (bands at 9 k-points) and 17 s (with a search for the band edges over many further k-points) on 16 vCPUs (Intel Xeon).", "Together these used 16 vCPU-minutes."]}}